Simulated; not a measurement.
{"formula": "LaInO3", "space_group": "R-3c", "property": "band gap under pressure", "method": {"name": "r²SCAN, from cells of slightly less and more volume with the shape and atoms relaxed, at 0 K", "program": "dft", "known_error": "In our tests of r²SCAN on nine mostly stiff crystals without moments, the gap's dE/d ln V was on average 1.0 eV from the measured one and its dE/dP 7 meV per GPa, though a soft crystal's error per GPa can be many times that."}, "notes": ["The remaining notes are on the crystal's structure and ground state.", "The gap in r²SCAN is typically 20 to 30% too narrow, by our tests."], "caution": "Some of these results are doubtful; see the notes after them.", "structure": {"cell": {"a": 5.891, "c": 14.05}, "sites": [["La", "6a", 0, 0, 0.25], ["In", "6b", 0, 0, 0], ["O", "18e", 0.3977, 0, 0.25]], "relaxed_in": "r²SCAN", "starting_structure": "a guess, made by putting other elements into a known structure and scaling its cell"}, "values": {"gap_slope_with_pressure_meV_per_GPa": 43.4, "gap_slope_with_log_volume_eV": -6.54, "least_direct_gap_slope_with_log_volume_eV": -6.54, "hydrostatic_bulk_modulus_GPa": 151}, "ground_state": {"method": "r²SCAN", "program": "dft", "energy_above_hull_meV_per_atom": 40, "band_gap_eV": 3.62, "magnetic_order": "none"}, "notes_on_the_results": {"notes": ["With 2% less and more volume (steps of 0.02 in ln V), and the shape and atoms relaxed, the pressure changes by +3.16 and −2.88 GPa, which is a bulk modulus of 151 GPa. Each 1% of volume changes a by 0.25% and c by 0.51%.", "The r²SCAN gap changes by +131 meV when squeezed and by −130 meV when stretched, so dE/d ln V is −6.54 eV and dE/dP is 43.4 meV per GPa.", "The gap stays direct, so the least direct gap has nearly the same slope.", "A small strain leads to a lower energy, so the structure may be unstable, and these results are for it with its symmetry kept.", "The remaining notes are on the crystal's structure and ground state.", "The crystal lies 40 meV per atom above another structure of this formula, a measured one (COD 2013696) in space group Pnma."]}, "run_times": {"this_property": ["r²SCAN relaxation in a fixed cell, 5 runs (10 atoms, 7×7×7 k-mesh): from 5 s (1 step) to 9 s (3 steps) on 16 vCPUs (AMD EPYC), summing to 35 s.", "r²SCAN single point with band energies, 3 runs (10 atoms, 4×4×4 k-mesh, bands at 35 k-points): 9 to 11 s each on 4 vCPUs (AMD EPYC), summing to 30 s.", "Together these used 11 vCPU-minutes."]}}